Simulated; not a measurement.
{"formula": "CuGa3As2Te2", "space_group": "P-4m2", "property": "second-order optical susceptibility", "method": {"name": "r²SCAN perturbation theory to third order, for the electrons at low frequency with the ions held, on the structure from r²SCAN+rVV10", "program": "The DFT code, with our own scripts for the figures over directions", "known_error": "The error of these figures isn't known, since our tests against measurement counted no such run."}, "notes": ["The response has local fields but no excitons, and keeps r²SCAN's own gap, which is about 0.4 eV on its k-mesh, though a mesh can miss the band edges.", "Copper's filled 3d levels lie too high in r²SCAN, which often makes the gap far too narrow, so the electrons' response may be several times too large.", "The values leave out spin–orbit coupling.", "The remaining notes are on the crystal's structure and ground state.", "r²SCAN+rVV10 puts Cu's and Ag's filled d levels too high, so such a compound's gap is typically 0.6 to 1.1 eV too narrow, and can close.", "With spin–orbit coupling a gap in r²SCAN+rVV10 is usually too narrow, so it needn't be nearer the real one than the gap without."], "caution": "Some of these results are doubtful; see the notes after them.", "values": {"powder_d_pm_per_V": null, "largest_d_with_pump_and_harmonic_polarised_alike_pm_per_V": null}, "structure": {"cell": {"a": 4.098, "c": 11.733}, "sites": [["Cu", "1a", 0, 0, 0], ["Ga", "1d", 0, 0, 0.5], ["Ga", "2f", 0.5, 0.5, 0.2653], ["As", "2g", 0, 0.5, 0.3822], ["Te", "2g", 0, 0.5, 0.8742]], "relaxed_in": "r²SCAN+rVV10", "starting_structure": "a calculated one, made by putting other elements into a structure from the Materials Project or the Crystallography Open Database and relaxing it with the learned potential PET-OMat"}, "ground_state": {"method": "r²SCAN+rVV10", "program": "dft", "energy_above_hull_meV_per_atom": 16, "magnetic_order": "none"}, "notes_on_the_results": {"notes": ["This run failed a check, so its figures are only in these notes, as calculated, and aren't given as values. In r²SCAN+rVV10 the least direct gap is only 0.40 eV, under our limit of 0.7 eV, below which a response of third order depends strongly on the gap, and may not be converged.", "d = χ⁽²⁾/2 in pm/V, with x, y and z along a, b and c: d₃₁ = +215, and symmetry gives the rest.", "Kurtz and Perry's root mean square over orientations, as for a powder, is 182 pm/V. With the pump and its harmonic polarised alike, d reaches 249 pm/V, at θ = 55° from z and φ = 0° from x.", "The electrons' refractive index at low frequency is 3.473 for light polarised across c and 3.551 along it. Miller's ratio, the powder's d over the cube of the mean susceptibility of 11.2, is 0.128 pm/V. The run bounds its own numerical error at 0.12 pm/V in an entry of d."]}, "run_times": {"this_property": ["r²SCAN DFPT Raman tensors and χ⁽²⁾ with their ground state (8 atoms, 72 k-points, 1,536-point k-mesh for the density and further k-points of its own for the field's response): 28 min on 16 vCPUs (AMD EPYC)."]}}